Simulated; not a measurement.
{"material": "amorphous Ge₂₀Si₂₀Te₆₀", "family": "selector and phase-change alloys", "design": {"base": "Te", "second": "Ge", "second_percent": 20, "third": "Si", "third_percent": 20, "fourth": null, "fourth_percent": 0}, "nominal_atomic_percent": {"Ge": 20.0, "Si": 20.0, "Te": 60.0}, "method": "One cell of this glass, which learned potentials quenched from the melt and DFT then relaxed. One cell's values scatter about the glass's. The melts were cooled under a load, which was chosen to bring six trial glasses near their measured densities. So fast a quench leaves more disorder than a real glass has, and the composition may really crystallise or unmix. VASP then calculated the cells in r²SCAN+rVV10 at one k-point, without spin. A cell counts as relaxed if no force is over 0.15 eV/Å. A learned potential proposes how the ions follow a strain or a field, and directions in which it slides are pinned. That can leave one cell's modulus a fifth too high. The moduli are Voigt's averages, an upper bound. Neighbours are counted within 0.4 Å of the sum of their covalent radii but not across four-membered rings, and their means are over the atoms. The mean bond length averages each kind of bond's median. The formation energy is from the elements' crystals and molecules, whose runs had their own cutoff and k-meshes, with no correction. The electrons' responses are plain r²SCAN's. The spectrum is of independent electrons on a finer mesh, with the empty bands raised by HSE06's shift. Tauc's line is fitted where α is 100,000 to 400,000 per cm. The index is at 1550 nm, from that spectrum alone. The index leaves out the defects' absorption, below the Tauc gap or under 0.25 eV in r²SCAN. A nearly gapless cell's index can be a fifth from the others'.", "check_against_measurements": {"summary": "Against measurements on chalcogenide films and glasses, this method's mean error, and its root-mean-square error in a change, were: density 3% low and 4% (32 cases, and 1 with no value); Young's modulus 14% low and 20% (32 cases); index 7% high and 11% (18 cases); dielectric constant κ 4% high and 24% (8 cases, and 2 with no value); Tauc gap 22% low and 29% (27 cases). Over amorphous materials of all sorts, they were 1% high and 2% for 50 bond lengths, and 1% high and 13% for 53 coordination numbers. Between like materials the Tauc gap did no better than predicting no change. There were too few cases to judge dielectric constant κ. No formation energy or thermal conductivity was compared.", "properties": {"density": {"bar": "met", "least_change_taken_as_resolved": "10%"}, "Young's modulus": {"bar": "missed, with an error in a change of 20%, against a bar of 13% and 44% for predicting no change", "least_change_taken_as_resolved": "22%"}, "refractive index": {"bar": "missed, with an error in a change of 11%, against a bar of 3.5% and 22% for predicting no change", "least_change_taken_as_resolved": "13%"}, "mean bond length": {"bar": "missed, with an error in a change of 2.7% among films, against a bar of 2% and 22% for predicting no change", "least_change_taken_as_resolved": "4%"}, "mean coordination number": {"bar": "missed, with an error in a change of 13% (15% among films), against a bar of 10% and 69% for predicting no change", "least_change_taken_as_resolved": "17%"}}, "failed": {"Tauc gap, between like materials": "an error in a change of 29%, against a bar of 9% and 24% for predicting no change"}}, "atoms_in_the_cell": {"Ge": 20, "Si": 20, "Te": 60}, "density_g_per_cm3": 4.871, "youngs_modulus_gpa": 21.033, "mean_coordination": 2.76, "mean_bond_length_angstrom": 2.593, "formation_energy_ev_per_atom": 0.038, "bulk_modulus_gpa": 16.549, "shear_modulus_gpa": 8.164, "failures": [], "structure_from_the_learned_potential": {"cubic_cell_side_angstrom": 14.842, "positions_angstrom": {"Ge": [[4.369, 10.725, 3.499], [13.312, 5.76, 11.965], [10.886, 2.084, 7.084], [14.642, 6.344, 14.036], [0.562, 8.827, 10.29], [5.896, 7.88, 6.353], [10.726, 11.019, 9.654], [12.502, 14.263, 1.12], [7.01, 14.413, 1.975], [9.517, 5.629, 6.28], [3.879, 10.812, 9.527], [2.204, 7.172, 11.16], [11.909, 9.371, 13.573], [10.246, 8.966, 5.623], [7.542, 11.119, 5.04], [1.793, 3.062, 11.976], [7.318, 2.473, 8.963], [2.853, 12.55, 13.248], [2.17, 3.173, 3.698], [7.332, 3.595, 0.581]], "Si": [[14.488, 0.617, 12.977], [13.931, 2.401, 5.335], [11.283, 13.172, 12.533], [4.89, 11.27, 1.098], [10.243, 1.832, 2.846], [5.132, 9.845, 12.603], [1.151, 10.433, 6.592], [7.36, 4.519, 6.409], [2.014, 5.491, 9.485], [14.786, 0.548, 4.165], [7.037, 9.135, 13.78], [5.049, 2.995, 1.205], [7.565, 5.514, 14.047], [9.632, 6.5, 13.424], [0.625, 8.49, 7.873], [6.002, 2.372, 12.607], [1.277, 13.818, 5.326], [14.725, 8.005, 1.995], [9.138, 14.066, 9.36], [0.794, 10.158, 4.278]], "Te": [[10.881, 4.755, 12.09], [13.582, 1.537, 7.629], [5.915, 12.951, 4.195], [7.311, 2.001, 6.392], [3.621, 10.741, 6.681], [3.912, 1.955, 13.974], [10.96, 7.394, 0.445], [9.998, 11.216, 4.302], [8.787, 8.518, 12.038], [11.488, 1.786, 0.669], [8.928, 12.85, 11.595], [13.322, 9.561, 3.411], [8.565, 7.865, 7.426], [12.085, 0.676, 12.105], [7.422, 10.997, 7.694], [3.501, 3.574, 9.602], [2.472, 6.824, 7.402], [14.75, 13.679, 14.751], [9.155, 14.633, 3.739], [14.3, 5.525, 1.677], [5.698, 5.566, 4.946], [10.692, 6.83, 4.252], [14.594, 9.003, 14.434], [3.353, 9.86, 14.382], [13.384, 7.286, 7.207], [8.036, 1.61, 13.911], [6.896, 13.67, 8.175], [0.26, 4.633, 4.837], [9.637, 1.665, 9.862], [2.147, 8.317, 3.166], [12.845, 11.658, 11.341], [12.807, 13.874, 3.685], [4.159, 13.591, 0.602], [12.188, 9.79, 7.23], [1.467, 0.313, 11.32], [2.755, 2.519, 6.186], [6.385, 7.284, 0.533], [11.654, 3.209, 4.462], [3.459, 4.778, 2.038], [7.377, 11.145, 0.414], [1.224, 1.308, 2.164], [12.869, 8.192, 11.058], [3.464, 14.711, 6.25], [4.572, 8.283, 10.62], [10.833, 12.509, 0.125], [8.785, 3.918, 2.674], [1.728, 12.298, 3.286], [5.202, 12.227, 11.752], [5.7, 1.022, 10.505], [2.342, 5.969, 13.451], [1.445, 11.207, 10.615], [6.081, 4.875, 12.111], [7.057, 5.07, 8.868], [5.413, 1.486, 3.121], [14.591, 2.914, 13.92], [6.639, 8.943, 3.977], [14.602, 4.366, 10.082], [11.146, 4.619, 7.996], [14.749, 12.608, 7.06], [11.055, 13.206, 8.069]]}}, "structure_relaxed_by_dft": {"cubic_cell_side_angstrom": 14.883, "positions_angstrom": {"Ge": [[4.457, 10.636, 3.546], [13.348, 5.912, 11.957], [10.941, 1.975, 7.084], [14.707, 6.387, 14.014], [0.641, 8.841, 10.362], [5.926, 7.852, 6.376], [10.866, 10.967, 9.553], [12.615, 14.291, 1.131], [6.973, 14.447, 1.953], [9.548, 5.573, 6.258], [3.954, 10.926, 9.507], [2.291, 7.18, 11.21], [11.968, 9.512, 13.617], [10.264, 8.999, 5.63], [7.582, 11.155, 5.052], [1.682, 3.057, 11.907], [7.405, 2.542, 8.932], [2.938, 12.596, 13.438], [2.14, 3.21, 3.718], [7.303, 3.606, 0.539]], "Si": [[14.505, 0.619, 12.984], [13.972, 2.387, 5.391], [11.351, 13.121, 12.592], [5.025, 11.257, 1.208], [10.246, 1.772, 2.871], [5.165, 9.994, 12.618], [1.143, 10.402, 6.669], [7.327, 4.553, 6.345], [2.039, 5.524, 9.492], [14.837, 0.541, 4.201], [7.053, 9.201, 13.764], [4.993, 2.996, 1.127], [7.564, 5.522, 14.024], [9.626, 6.594, 13.466], [0.611, 8.486, 7.957], [5.988, 2.337, 12.594], [1.307, 13.894, 5.403], [14.701, 8.05, 1.987], [9.154, 14.036, 9.481], [0.761, 10.182, 4.354]], "Te": [[10.981, 4.81, 12.278], [13.647, 1.494, 7.684], [5.897, 12.93, 4.193], [7.342, 2.026, 6.377], [3.622, 10.471, 6.801], [3.869, 1.902, 13.924], [10.803, 7.67, 0.473], [10.037, 11.311, 4.323], [8.718, 8.5, 11.978], [11.433, 1.713, 0.68], [8.969, 12.851, 11.736], [13.34, 9.681, 3.371], [8.733, 7.8, 7.481], [12.072, 0.616, 12.219], [7.446, 10.982, 7.691], [3.411, 3.507, 9.487], [2.389, 6.78, 7.356], [0.001, 13.743, 14.767], [9.105, 14.676, 3.816], [14.23, 5.583, 1.588], [5.689, 5.588, 4.831], [10.891, 6.837, 4.367], [14.616, 9.07, 14.481], [3.425, 9.946, 14.464], [13.318, 7.373, 7.383], [8.01, 1.598, 13.913], [6.848, 13.566, 8.412], [0.169, 4.661, 4.857], [9.71, 1.646, 9.839], [2.066, 8.32, 3.188], [12.979, 11.744, 11.277], [12.883, 13.879, 3.71], [4.213, 13.585, 0.783], [12.266, 9.939, 7.151], [1.297, 0.411, 11.167], [2.802, 2.624, 6.243], [6.293, 7.302, 0.377], [11.672, 3.173, 4.47], [3.394, 4.79, 1.935], [7.496, 11.094, 0.486], [1.098, 1.38, 2.148], [12.918, 8.347, 11.107], [3.507, 14.863, 6.227], [4.612, 8.376, 10.641], [11.043, 12.403, 0.159], [8.895, 3.927, 2.549], [1.79, 12.32, 3.422], [5.267, 12.409, 11.984], [5.732, 1.072, 10.411], [2.376, 5.985, 13.529], [1.546, 11.218, 10.706], [6.031, 4.84, 12.105], [6.981, 5.144, 8.807], [5.433, 1.551, 3.09], [14.635, 2.919, 13.949], [6.778, 8.913, 4.011], [14.608, 4.474, 10.104], [11.074, 4.512, 8.048], [0.059, 12.637, 7.222], [11.02, 13.233, 8.071]]}}, "run_times": ["melt and quench on a learned NEP in LAMMPS, and an anneal on PET-MAD-S 1.6, 6 runs (100 atoms): 660 to 720 s each on 4 vCPUs (Intel Xeon).", "r²SCAN+rVV10 relaxation in VASP, 6 runs (100 atoms): 423 to 1,564 s each on 16 vCPUs (AMD EPYC, Intel Xeon).", "r²SCAN response to a field in VASP, with no result: 110 s on 16 vCPUs (Intel Xeon).", "r²SCAN+rVV10 elastic constants in VASP, 6 runs (100 atoms): 769 to 1,277 s each on 16 vCPUs (AMD EPYC, Intel Xeon).", "HSE06 levels in VASP, 4 runs (100 atoms): 192 to 227 s each on 16 vCPUs (AMD EPYC, Intel Xeon).", "r²SCAN optical spectrum in VASP, 4 runs (100 atoms): 633 to 766 s each on 16 vCPUs (AMD EPYC, Intel Xeon).", "r²SCAN response to a field in VASP, 3 runs (100 atoms): 1,557 to 3,286 s each on 16 vCPUs (AMD EPYC, Intel Xeon).", "r²SCAN+rVV10 force constants in VASP, 3 runs (100 atoms): 621 to 805 s each on 16 vCPUs (AMD EPYC, Intel Xeon)."]}